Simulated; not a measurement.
{"formula": "MnZr4S8", "space_group": "R-3m", "property": "band gap", "method": {"name": "HSE06, without phonons or spin–orbit coupling", "program": "dft", "known_error": "In our tests HSE06 left no gap in two magnets that are measured to have one of about 1 eV or more."}, "notes": ["The calculation keeps the crystal's symmetry, so it could miss a gap that needs orbitals or charges to order, or atoms to pair.", "The remaining notes are on the crystal's structure and ground state.", "Without a U, r²SCAN can turn an insulating sulfide or selenide with moments into a metal, as r²SCAN did GaV₄S₈ in our tests, though most such metals had no gap in HSE06 either.", "r²SCAN can give a metal moments that are too large, or that the real one lacks, and can choose the wrong order."], "values": {"band_gap_eV": 0.0}, "structure": {"cell": {"a": 7.28, "c": 18.226}, "sites": [["Mn", "3a", 0, 0, 0], ["Zr", "3b", 0, 0, 0.5], ["Zr", "9d", 0.5, 0, 0.5], ["S", "6c", 0, 0, 0.2467], ["S", "18h", 0.1663, 0.8337, 0.0833]], "relaxed_in": "r²SCAN", "starting_structure": "a calculated one from the Alexandria database"}, "ground_state": {"method": "r²SCAN", "program": "dft", "energy_above_hull_meV_per_atom": 26, "band_gap_eV": 0.0, "magnetic_order": "antiferromagnetic"}, "run_times": {"this_property": ["HSE06 single point with band energies, 2 runs (26 atoms, 30 k-points, bands at 6 k-points, spin-polarised): 2.2 min each on 32 vCPUs (Intel Xeon).", "PBEsol+U single point, 2 runs (26 atoms, 4 k-points, spin-polarised): 13 to 14 s each on 4 vCPUs (Intel Xeon).", "PBEsol+U search for the lowest filling of the orbitals (26 atoms, 4 k-points, spin-polarised, light settings): 12 s on 4 vCPUs (Intel Xeon).", "Together these used 2.4 vCPU-hours."]}}